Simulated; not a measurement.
{"formula": "CoInNbS3", "space_group": "P2_1/m", "property": "relaxed structure and formation energy", "method": {"name": "r²SCAN", "program": "dft", "known_error": "On magnetic metals in our tests, it missed measured formation enthalpies by 0.08 eV per atom and volumes by 2% on average. Its competing phases and elements may have used any of our builds. Put on one zero, their energies agreed within 0.13 meV per atom in nine of ten, but about one magnetic run in fifty ended in another state."}, "notes": ["A learned potential took the relaxation's first steps, and DFT finished it. No distortion of lower symmetry was looked for, except any that an order of spins or orbitals brings, so the crystal may be unstable against one.", "The hull is built from a list of measured and predicted phases of these elements, in the same method. Most of those were relaxed by a learned potential and then loosely by DFT, which in a few left the potential's cell as it was.", "In our tests the cohesive energies of 22 transition metals missed by 0.4 eV per atom on average, and a compound carries its elements' errors in proportion.", "A label such as S1 counts that element's sites, in the structure's order.", "Our list of phases has no other structure of this formula, so none was compared.", "r²SCAN can give a metal moments that are too large, or that the real one lacks, and can choose the wrong order.", "r²SCAN puts the magnetic metals Cr, Fe and Co too low in energy beside many of their compounds, so this crystal's energy above the hull may be too high."], "caution": "Some of these results are doubtful; see the notes after them.", "values": {"formation_energy_eV_per_atom": -0.794, "energy_above_hull_meV_per_atom": 114, "cohesive_energy_eV_per_atom": 4.53, "band_gap_eV": 0.0, "states_at_fermi_level_per_eV_per_atom": 0.11, "unenhanced_sommerfeld_coefficient_mJ_per_K2_per_mol_of_atoms": 0.27, "density_g_per_cm3": 4.92, "volume_Å3_per_atom": 20.42, "magnetic_order": "antiferromagnetic", "kind_of_order_is_decided_in_this_method": false, "net_moment_μB_per_formula_unit": 0.0, "dimensions_of_bonding": 3, "is_polar": false, "nearest_neighbours_Å": {"Co–S": 2.24, "Nb–S": 2.4, "In–S": 2.92}, "neighbours": {"Co": "4 S (1 at 2.24, 2 at 2.26 and 1 at 2.30 Å), 2 Co at 2.61 Å and 2 Nb at 2.69 Å [CoS₄ tetrahedron, angles 100 to 115°]", "In": "5 S (2 at 2.92, 1 at 3.15 and 2 at 3.28 Å) and 2 In at 3.47 Å [2 more S at 3.58 Å]", "Nb": "6 S at 2.40 to 2.62 Å, 2 Co at 2.69 Å and 2 Nb at 3.47 Å [NbS₆ octahedron, angles 78 to 103°]", "S1": "1 Co at 2.24 Å, 2 Nb at 2.45 Å and 2 In at 3.28 Å", "S2": "3 Nb (2 at 2.59 and 1 at 2.62 Å) and 2 In at 2.92 Å", "S3": "3 Co (2 at 2.26 and 1 at 2.30 Å), 1 Nb at 2.40 Å and 1 In at 3.15 Å"}, "shortest_distances_of_other_pairs_Å": {"In–Nb": 3.73}, "lowest_mixture_of_other_formulas": [{"formula": "CoNb2S4", "space_group": "Pnnm", "share_of_atoms": 0.583, "formation_energy_eV_per_atom": -1.151, "structure_is_by_analogy": true}, {"formula": "InS", "space_group": "P6_3/mmc", "share_of_atoms": 0.333, "formation_energy_eV_per_atom": -0.707, "structure_is_by_analogy": true}, {"formula": "Co", "share_of_atoms": 0.083}], "energy_above_that_mixture_meV_per_atom": 114}, "structure": {"cell": {"a": 7.883, "b": 3.474, "c": 9.966, "beta": 116.13}, "sites": [["Co", "2e", 0.0782, 0.25, 0.1078], ["In", "2e", 0.322, 0.25, 0.7902], ["Nb", "2e", 0.7139, 0.25, 0.6762], ["S", "2e", 0.07, 0.25, 0.3295], ["S", "2e", 0.5532, 0.25, 0.3839], ["S", "2e", 0.7664, 0.25, 0.9328]], "relaxed_in": "r²SCAN", "before_relaxation": {"source": "a calculated one from the Alexandria database", "space_group": "P2_1/m", "cell": {"a": 8.484, "b": 3.464, "c": 9.046, "beta": 113.62}, "sites": [["Co", "2e", 0.0845, 0.25, 0.1102], ["In", "2e", 0.2388, 0.25, 0.744], ["Nb", "2e", 0.7005, 0.25, 0.6696], ["S", "2e", 0.1085, 0.25, 0.3659], ["S", "2e", 0.533, 0.25, 0.3566], ["S", "2e", 0.7968, 0.25, 0.9617]]}}, "notes_on_the_results": {"notes": ["The states at the Fermi level are averaged over about 0.1 eV. Its bands overlap so little that this average may be what gives it most of them, so they and the Sommerfeld coefficient are only rough.", "The crystal's relaxation moved far from the starting structure.", "Through its 4 S, Co shares edges with 2 Co and 2 Nb, and corners with 2 Co (Co–S–Co 100°), 5 In and 1 Nb. Through its 5 S, In shares a face with 1 Nb, edges with 2 In and 1 Nb, and corners with 5 Co and 6 Nb. Through its 6 S, Nb shares a face with 1 In, edges with 2 Co, 1 In and 4 Nb, and corners with 1 Co and 6 In.", "The formation energy is relative to ferromagnetic fcc Co (lower in r²SCAN than its usual form), tetragonal In, bcc Nb and orthorhombic S₈.", "The InS in the mixture lies 5 meV per atom below a measured form, which is in space group Pnnm (COD 1540925).", "The magnetic order is undecided, since the lowest states are too close to rank with confidence.", "It has no gap, as the valence and conduction bands overlap, by at least 0.04 eV.", "Its bands, in r²SCAN, touch or overlap only slightly, and that functional can close a real gap."]}, "run_times": {"relaxation_and_ground_state": ["The learned potential PET-OMat, first guess at the structure, which DFT may not use (12 atoms): 16 s on 4 vCPUs (Intel Xeon).", "r²SCAN single point, 2 runs (12 atoms): 18 s (40 k-points, spin-polarised) and 20 s (192 k-points, light settings) on 4 vCPUs (AMD EPYC).", "r²SCAN single point, 26 runs (spin-polarised, light settings): from 9 s (12 atoms, 192 k-points) to 76 s (48 atoms, 60 k-points) on 16 vCPUs (AMD EPYC), summing to 8.9 min.", "r²SCAN relaxation, 9 runs (spin-polarised): from 22 s (24 atoms, 84 k-points, 2 steps) to 3.9 min (48 atoms, 96 k-points, 3 steps) on 16 vCPUs (AMD EPYC), summing to 12 min.", "r²SCAN single point, 3 runs (12 atoms, spin-polarised, light settings): from 23 s (168 k-points) to 26 s (180 k-points) on 16 vCPUs (AMD EPYC), summing to 75 s.", "r²SCAN single point with band energies, 3 runs (24 atoms, 192 k-points, spin-polarised): from 54 s (bands at 20 k-points) to 1.9 min (bands at 168 k-points) on 16 vCPUs (AMD EPYC), summing to 3.8 min.", "Together these used 7.0 vCPU-hours."]}}